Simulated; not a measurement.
{"formula": "Bi5MnFe4O15", "space_group": "P1", "property": "relaxed structure and formation energy", "method": {"name": "r²SCAN+U (U = 1.7 eV on Mn and 2.5 eV on Fe)", "program": "dft", "known_error": "On oxides and halides with a U in our tests, it missed measured formation enthalpies by 0.03 eV per atom and volumes by 1% on average. Its competing phases and elements may have used any of our builds. Put on one zero, their energies agreed within 0.13 meV per atom in nine of ten, but about one magnetic run in fifty ended in another state."}, "notes": ["A learned potential took the relaxation's first steps, and DFT finished it. No distortion of lower symmetry was looked for, except any that an order of spins or orbitals brings, so the crystal may be unstable against one.", "The values with spin–orbit coupling rest on a further run, with no atom moved and the spins started along c. All the others leave it out. In our tests on four compounds of Pb, formation energies lay 0.12 eV per atom below measured enthalpies on average without the coupling, and 0.03 below with it.", "The hull is built from a list of measured and predicted phases of these elements, in the same method. Most of those were relaxed by a learned potential and then loosely by DFT, which in a few left the potential's cell as it was.", "The energies of the metals with a U, and of O₂, F₂ and Cl₂, each have a shift that is fitted to measured formation enthalpies.", "A label such as Bi1 counts that element's sites, in the structure's order.", "The formation energy is relative to rhombohedral Bi, Mn's fitted energy, Fe's fitted energy and O₂'s fitted energy.", "In our tests on oxides, the gap in r²SCAN with a U missed measured ones by 0.5 eV on average, and was about as often too wide as too narrow.", "r²SCAN+U can choose the wrong magnetic order, or give one to a crystal that really has none."], "caution": "Some of these results are doubtful; see the notes after them.", "structure": {"cell": {"a": 5.685, "b": 9.663, "c": 12.347, "alpha": 97.81, "beta": 101.87, "gamma": 105.3}, "sites": [["Bi", "1a", 0, 0, 0], ["Bi", "1a", 0.0851, 0.9003, 0.3008], ["Bi", "1a", 0.1927, 0.8003, 0.6008], ["Bi", "1a", 0.3003, 0.7031, 0.9038], ["Bi", "1a", 0.3947, 0.5962, 0.1981], ["Bi", "1a", 0.4961, 0.4981, 0.5048], ["Bi", "1a", 0.5838, 0.3966, 0.7941], ["Bi", "1a", 0.6963, 0.3022, 0.1008], ["Bi", "1a", 0.8023, 0.1993, 0.3968], ["Bi", "1a", 0.8874, 0.0983, 0.6983], ["Mn", "1a", 0.3182, 0.2461, 0.2707], ["Mn", "1a", 0.8192, 0.7436, 0.7692], ["Fe", "1a", 0.0163, 0.5463, 0.3678], ["Fe", "1a", 0.1013, 0.4442, 0.6664], ["Fe", "1a", 0.2053, 0.3437, 0.9642], ["Fe", "1a", 0.4027, 0.1419, 0.5638], ["Fe", "1a", 0.5143, 0.049, 0.8699], ["Fe", "1a", 0.605, 0.9454, 0.1662], ["Fe", "1a", 0.7015, 0.8417, 0.4669], ["Fe", "1a", 0.9085, 0.6448, 0.0667], ["O", "1a", 0.0279, 0.6307, 0.7138], ["O", "1a", 0.0372, 0.6381, 0.2356], ["O", "1a", 0.074, 0.4792, 0.0483], ["O", "1a", 0.0935, 0.4534, 0.507], ["O", "1a", 0.0984, 0.9737, 0.5034], ["O", "1a", 0.201, 0.9017, 0.8599], ["O", "1a", 0.2207, 0.4334, 0.8337], ["O", "1a", 0.2616, 0.2726, 0.6474], ["O", "1a", 0.2586, 0.4292, 0.3149], ["O", "1a", 0.2989, 0.2613, 0.1162], ["O", "1a", 0.3061, 0.774, 0.0962], ["O", "1a", 0.3814, 0.6958, 0.4558], ["O", "1a", 0.417, 0.2384, 0.4319], ["O", "1a", 0.435, 0.2271, 0.9204], ["O", "1a", 0.4578, 0.0786, 0.2501], ["O", "1a", 0.4911, 0.0607, 0.7113], ["O", "1a", 0.4878, 0.5646, 0.6987], ["O", "1a", 0.5833, 0.5003, 0.0518], ["O", "1a", 0.6392, 0.0381, 0.0372], ["O", "1a", 0.632, 0.0239, 0.5186], ["O", "1a", 0.686, 0.875, 0.85], ["O", "1a", 0.6804, 0.853, 0.309], ["O", "1a", 0.7308, 0.3727, 0.3018], ["O", "1a", 0.7705, 0.3005, 0.6492], ["O", "1a", 0.8341, 0.8394, 0.6421], ["O", "1a", 0.8421, 0.8284, 0.1178], ["O", "1a", 0.8765, 0.6793, 0.4511], ["O", "1a", 0.8927, 0.6577, 0.9055], ["O", "1a", 0.9064, 0.1733, 0.9042], ["O", "1a", 0.9587, 0.0946, 0.2574]], "relaxed_in": "r²SCAN+U (U = 1.7 eV on Mn and 2.5 eV on Fe)", "before_relaxation": {"source": "a calculated one from the Materials Project", "space_group": "P1", "cell": {"a": 5.745, "b": 9.788, "c": 12.52, "alpha": 97.83, "beta": 101.84, "gamma": 106.06}, "sites": [["Bi", "1a", 0, 0, 0], ["Bi", "1a", 0.0909, 0.8987, 0.2985], ["Bi", "1a", 0.1973, 0.7997, 0.5988], ["Bi", "1a", 0.3016, 0.7032, 0.9007], ["Bi", "1a", 0.3966, 0.5988, 0.1989], ["Bi", "1a", 0.497, 0.4988, 0.5016], ["Bi", "1a", 0.5885, 0.3978, 0.7957], ["Bi", "1a", 0.7004, 0.3005, 0.099], ["Bi", "1a", 0.8029, 0.1999, 0.3968], ["Bi", "1a", 0.8951, 0.098, 0.6985], ["Mn", "1a", 0.3155, 0.2432, 0.2683], ["Mn", "1a", 0.8163, 0.7422, 0.7677], ["Fe", "1a", 0.0124, 0.5435, 0.3661], ["Fe", "1a", 0.1057, 0.4429, 0.6655], ["Fe", "1a", 0.2093, 0.3428, 0.9659], ["Fe", "1a", 0.409, 0.1426, 0.5646], ["Fe", "1a", 0.5147, 0.0453, 0.8669], ["Fe", "1a", 0.607, 0.9433, 0.1657], ["Fe", "1a", 0.706, 0.8418, 0.4658], ["Fe", "1a", 0.9087, 0.6425, 0.0656], ["O", "1a", 0.0337, 0.6283, 0.7144], ["O", "1a", 0.039, 0.6393, 0.2366], ["O", "1a", 0.0561, 0.4686, 0.0479], ["O", "1a", 0.0794, 0.4461, 0.5048], ["O", "1a", 0.1062, 0.9662, 0.4975], ["O", "1a", 0.1943, 0.9025, 0.8621], ["O", "1a", 0.2305, 0.4378, 0.8364], ["O", "1a", 0.2513, 0.2636, 0.6472], ["O", "1a", 0.2517, 0.4286, 0.3146], ["O", "1a", 0.278, 0.2491, 0.1089], ["O", "1a", 0.304, 0.7671, 0.0937], ["O", "1a", 0.3767, 0.6965, 0.4581], ["O", "1a", 0.4219, 0.2377, 0.4323], ["O", "1a", 0.4453, 0.229, 0.9168], ["O", "1a", 0.4478, 0.0702, 0.2465], ["O", "1a", 0.4795, 0.0469, 0.7059], ["O", "1a", 0.4841, 0.557, 0.6919], ["O", "1a", 0.5767, 0.4975, 0.0571], ["O", "1a", 0.6415, 0.0385, 0.037], ["O", "1a", 0.6438, 0.0279, 0.5151], ["O", "1a", 0.6639, 0.8678, 0.846], ["O", "1a", 0.6702, 0.8423, 0.3047], ["O", "1a", 0.7237, 0.3686, 0.2955], ["O", "1a", 0.7706, 0.2977, 0.6536], ["O", "1a", 0.8348, 0.8389, 0.6384], ["O", "1a", 0.8444, 0.8263, 0.1152], ["O", "1a", 0.8617, 0.6698, 0.4497], ["O", "1a", 0.8766, 0.6494, 0.904], ["O", "1a", 0.909, 0.1671, 0.8972], ["O", "1a", 0.9527, 0.0892, 0.2593]]}}, "values": {"formation_energy_eV_per_atom": -1.556, "energy_above_hull_meV_per_atom": 16, "band_gap_eV": 1.45, "density_g_per_cm3": 8.28, "volume_Å3_per_atom": 12.54, "magnetic_order": "ferrimagnetic", "kind_of_order_is_decided_in_this_method": true, "net_moment_μB_per_formula_unit": 0.0, "formation_energy_with_spin_orbit_eV_per_atom": -1.462, "band_gap_with_spin_orbit_eV": 1.44, "dimensions_of_bonding": 3, "is_polar": true, "nearest_neighbours_Å": {"Mn–O": 1.91, "Fe–O": 1.93, "Bi–O": 2.22}, "neighbours": {"Bi1, Bi2, Bi3, Bi4, Bi5, Bi6, Bi7, Bi8, Bi9 and Bi10": "6 O at 2.22 to 2.66 Å [more O from 3.14 Å]", "Mn1 and Mn2": "6 O at 1.91 to 2.27 Å [MnO₆ octahedron, uneven bonds, angles 80 to 102°]", "Fe1, Fe2, Fe3, Fe4, Fe5, Fe6, Fe7 and Fe8": "6 O at 1.93 to 2.23 Å [FeO₆ octahedron, uneven bonds, angles 78 to 104°]", "O1, O9, O13, O17, O25 and O30": "1 Mn at 1.92 to 2.14 Å, 1 Fe at 1.99 to 2.14 Å and 2 Bi at 2.25 to 2.44 Å", "O2, O7, O11, O12, O14, O19, O20, O24, O26 and O29": "2 Fe at 1.94 to 2.20 Å and 2 Bi at 2.29 to 2.55 Å", "O3, O4, O8, O16, O22 and O27": "2 Fe at 1.95 to 2.10 Å and 2 Bi (1 at 2.22 to 2.25 and 1 at 2.58 to 2.66 Å)", "O5 and O18": "2 Fe (1 at 1.96 and 1 at 2.20 to 2.23 Å) and 2 Bi at 2.29 to 2.49 Å", "O6 and O23": "1 Fe at 1.93 to 1.94 Å, 2 Bi at 2.24 to 2.48 Å and 1 Mn at 2.25 to 2.27 Å", "O10, O15, O21 and O28": "1 Mn at 1.91 to 1.99 Å, 1 Fe at 2.00 to 2.17 Å and 2 Bi (1 at 2.23 to 2.29 and 1 at 2.60 to 2.66 Å)"}, "shortest_distances_of_other_pairs_Å": {"Bi–Mn": 3.04, "Bi–Fe": 3.05, "Bi–Bi": 3.8, "Mn–Fe": 3.85, "Fe–Fe": 3.89}, "lowest_mixture_of_other_formulas": [{"formula": "Bi2O3", "space_group": "P2_1/c", "share_of_atoms": 0.467, "formation_energy_eV_per_atom": -1.373, "structure_is_from": "the Materials Project"}, {"formula": "Fe2O3", "space_group": "R-3c", "share_of_atoms": 0.333, "formation_energy_eV_per_atom": -1.703, "structure_is_from": "the Materials Project"}, {"formula": "BiMn2O5", "space_group": "Pbam", "share_of_atoms": 0.107, "formation_energy_eV_per_atom": -1.814, "structure_is_from": "the Materials Project"}, {"formula": "MnFe2O4", "space_group": "Fd-3m", "share_of_atoms": 0.093, "formation_energy_eV_per_atom": -1.826}], "energy_above_that_mixture_meV_per_atom": 16}, "notes_on_the_results": {"notes": ["Through its 6 O, each Bi shares faces with 0 to 1 Mn and 0 to 1 Fe, edges with 0 to 1 Mn and 2 to 3 Fe, and corners with 6 Bi (Bi–O–Bi 108 to 117°), 0 to 1 Mn and 2 to 3 Fe. Through its 6 O, each Mn shares a face with 1 Bi, edges with 3 Bi, and corners with 3 Bi and 6 Fe. Through its 6 O, each Fe shares a face with 1 Bi, edges with 3 Bi, and corners with 3 Bi, 1 to 2 Mn and 4 to 5 Fe (Fe–O–Fe 151 to 159°).", "No other structure of this formula was found to lie lower.", "Its opposed Mn and Fe moments are equal, as in an antiferromagnet, and it counts as ferrimagnetic only because no symmetry relates their sites.", "Occupations of the d shells' natural orbitals, out of 1 for each spin, with U = 2.5 eV on Fe and 1.7 eV on Mn: Mn1, majority 0.99 × 3, 0.97, 0.43 and minority 0.26, 0.16, 0.09, 0.07 × 2; Mn2, majority 0.99 × 3, 0.97, 0.43 and minority 0.26, 0.16, 0.09, 0.07 × 2; Fe1, majority 1.00 × 3, 0.99 × 2 and minority 0.27, 0.25, 0.12, 0.10 × 2; Fe2, majority 1.00 × 3, 0.99 × 2 and minority 0.28, 0.25, 0.10 × 3. Other sites are left out.", "The electrons with a U may settle in several states, and this is the lowest that a search found in this cell.", "Whether the band gap is direct is left open, since the calculated cell is nearly 5 copies of a smaller one, whose bands it folds together."]}, "run_times": {"relaxation_and_ground_state": ["The learned potential PET-OMat, first guess at the structure, which DFT may not use (50 atoms): 11 s on 4 vCPUs (AMD EPYC).", "r²SCAN+U single point, 91 runs (spin-polarised): from 16 s (50 atoms, 12 k-points, light settings) to 6.2 min (50 atoms, 72 k-points) on 16 vCPUs, summing to 74 min.", "r²SCAN+U search for the lowest filling of the orbitals, 3 runs (50 atoms, 6 k-points, spin-polarised, light settings): 33 s to 1.9 min each on 16 vCPUs, summing to 4.2 min.", "r²SCAN+U relaxation, 7 runs (spin-polarised): from 37 s (50 atoms, 16 k-points, 2 steps) to 3.1 min (50 atoms, 16 k-points, 16 steps) on 16 vCPUs (AMD EPYC), summing to 13 min.", "r²SCAN+U single point with band energies, 4 runs (50 atoms, spin-polarised): from 45 s (12 k-points, bands at 21 k-points) to 4.7 min (72 k-points, bands at 90 k-points) on 16 vCPUs, summing to 13 min.", "r²SCAN+U+SOC single point with band energies (50 atoms, 12 k-points, bands at 21 k-points): 4.4 min on 16 vCPUs (Intel Xeon).", "Together these used 29 vCPU-hours."]}}